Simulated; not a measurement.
{"step": "CH3OH* → CH3O* + H*", "covered_by": "CH2CHCH2*, 3 in the cell, or 2.7 a nm²", "face": "Mo(110)", "about": "Part of a network of reactions for the thermal atomic layer deposition of Mo on itself. The slab was cut from the crystal at rev-vdW-DF2's lattice (a = 3.149 Å), and is 6.7 Å thick, with its lowest 50% of atoms held. In rev-vdW-DF2's tests of this slab with Cl, CO and an adatom, a finer k-mesh than the energies' moved an energy of adsorption by up to 0.03 eV (1.5%), a wider cell (where the site was the same) by 0.02 eV (0.8%), and more held layers by 0.02 eV (0.9%), where the percentages are of those energies' mean size. ", "method": "Plane-wave PAW DFT in our DFT code. rev-vdW-DF2 made the structures and vibrations, from starts that learned potentials proposed, and r²SCAN+rVV10, optB88-vdW and RPBE are single points on those structures. optB88-vdW is close kin to rev-vdW-DF2, so their agreement shows little. RPBE has no dispersion, so it binds large fragments too weakly, to the slab and to each other. A star marks what is adsorbed. Energies are electronic, with no zero-point energy unless they say so. PET-MAD ran with D3 dispersion. The slab is Mo64, with its lowest 32 atoms held, in a cell of 1.12 nm² by 25 Å, with a dipole correction. Its k-mesh is 2×2 shifted for structures and 3×3 for energies, which are extrapolated from a Gaussian smearing of 0.2 eV. Each energy had a search for lower electronic states. rev-vdW-DF2's also tested for a magnet, and the other methods have spin only where it found one. In a bond or a structure the slab's atoms are marked (s) and the layer's (l), and z is from the slab's highest atom under the layer alone. Atoms count as bonded within 1.22 times the sum of their covalent radii plus 0.1 Å, and hollows of different stacking aren't told apart. Wavenumbers are with the slab held still, so by the reduced mass the stretch of a bond to one of its atoms is too low, by up to about half where that atom is much the lighter. The layer is held still too, so the stretch of a heavy atom's bond to one of its light atoms can be several times too low. The layer's copies are spectators, and whatever the equation names is added to them. Every structure has that same count, which stay whole on the slab but are arranged anew, and its energy is taken against the layer alone, as its own search arranged it, which needn't be the lowest way. What is added can squeeze the spectators into the rest of a small cell, which can cost more than on a wide face at this coverage. Only a metal atom that is added, bare or in a complex, may bond to spectators, and not if one of its ligands is their like. Any other bond to one counts as another species, and so as another step. Whether such a layer would form, or last at a process's temperature, isn't tested here. Each reactant and product is at its lowest found, in a cell of its own with the whole layer.", "the_layer_alone_in_rev-vdW-DF2": {"copies_by_their_bonds": {"C to 1 Mo; C to 2 Mo; C to 3 Mo; H to 1 Mo (×2)": 2, "C to 1 Mo; C to 3 Mo (×2); H to 1 Mo (×2)": 1}}, "search": "The learned potential PET-MAD began 18 scans and 40 guesses with the bonds half made, tried tops in 96 further arrangements of the spectators, and refined the lowest. DFT tried 3 of its lowest paths, and a lower one may exist. Moves between sites, of the spectators too, are taken to be faster than the step.", "known_errors": ["Against 15 barriers of small molecules on Ru, Rh, Ir and NiAl, derived from measurements (three are those of functionals that match molecular beams, one of them RPBE), the mean absolute error was 0.41 eV (46% of the mean size) in rev-vdW-DF2, 0.50 (55%) in r²SCAN+rVV10, 0.35 (39%) in optB88-vdW and 0.16 (18%) in RPBE. On average rev-vdW-DF2 put the 7 from the gas 0.56 eV (77%) too low, the 5 splittings on the surface 0.29 eV (31%) too low and the 3 recombinations 0.28 eV (22%) too high. In rev-vdW-DF2, 29 differences between them of over 0.2 eV (0.87 on average) were 58% off, and 86% had the right sign. So rev-vdW-DF2 missed our pass mark (0.2 eV and 25%, with differences under 50% off and 85% right in sign). RPBE met it. Trends between faces are barely tested. No measured case had a halogen, a precursor or a large ligand, or was on Mo or a silicide.", "That check is of clean faces. Among spectators only two values were checked, water's binding among O on Ru and CO's barrier to burning among O on Rh (with 0.44 of a layer, against the measured 0.5), and the mean absolute error was 0.18 eV (20% of the mean size) in rev-vdW-DF2, 0.33 (37%) in r²SCAN+rVV10, 0.18 (21%) in optB88-vdW and 0.27 (30%) in RPBE. These are too few for a pass.", "A lower arrangement may exist. A fragment that is no step's reactant has seldom had such a start.", "Of 161 random states and tops on covered faces, a search twice as long from another seed found one lower by over 0.1 eV for 29 (18%), by 1.12 eV at most, and only a higher one for 25. It found one for 1 of the 2 that had none.", "In 14 random cases with no spin in the narrower cells, VASP's r²SCAN+rVV10 gave the saddles' heights over their two ends within 0.008 eV of this program's on average (1.0% of their mean size), and 0.04 eV at worst."], "outcome": "The top is a saddle that was converged on DFT's forces, with a negative curvature along its mode. DFT relaxations from its two sides gave the structures before and after it. Those could stop at 0.05 eV/Å, so either may be a shelf and no true minimum.", "top_above_the_reactants_eV": {"covered": {"rev-vdW-DF2": 0.26, "r²SCAN+rVV10": 0.29, "optB88-vdW": 0.29, "RPBE": 0.39, "range": "0.13 eV, 42% of their mean size (0.03 eV without RPBE)"}, "clean": {"rev-vdW-DF2": 0.25, "r²SCAN+rVV10": 0.25, "optB88-vdW": 0.28, "RPBE": 0.41}}, "top_above_the_free_molecule_eV": {"covered": {"rev-vdW-DF2": -0.38, "r²SCAN+rVV10": -0.46, "optB88-vdW": -0.4, "RPBE": 0.42, "range": "0.88 eV, 212% of their mean size (0.08 eV without RPBE)", "signs": "differ, but only by RPBE's"}, "clean": {"rev-vdW-DF2": -0.6, "r²SCAN+rVV10": -0.72, "optB88-vdW": -0.59, "RPBE": 0.13}}, "top_above_the_products_eV": {"covered": {"rev-vdW-DF2": 1.85, "r²SCAN+rVV10": 2.01, "optB88-vdW": 1.89, "RPBE": 1.71, "range": "0.30 eV, 16% of their mean size (0.16 eV without RPBE)"}, "clean": {"rev-vdW-DF2": 1.82, "r²SCAN+rVV10": 1.94, "optB88-vdW": 1.86, "RPBE": 1.7}}, "reaction_energy_eV": {"covered": {"rev-vdW-DF2": -1.59, "r²SCAN+rVV10": -1.72, "optB88-vdW": -1.6, "RPBE": -1.31, "range": "0.41 eV, 26% of their mean size (0.13 eV without RPBE)", "signs": "agree"}, "clean": {"rev-vdW-DF2": -1.57, "r²SCAN+rVV10": -1.69, "optB88-vdW": -1.58, "RPBE": -1.29}}, "rise_of_the_top_from_the_clean_face_eV": {"rev-vdW-DF2": 0.22, "r²SCAN+rVV10": 0.25, "optB88-vdW": 0.18, "RPBE": 0.29, "range": "0.11 eV, 47% of their mean size (0.07 eV without RPBE)", "signs": "agree"}, "rates": {"about": "By transition-state theory, at kT/h over the highest in free energy of the top and the two sides, with no tunnelling, diffusion or count of equivalent paths. Where two fragments meet, a constant is per site, and is to be multiplied by both coverages. The adsorbate's atoms vibrate harmonically on a rigid slab, with imaginary modes and those under 50 cm⁻¹ raised to that, which understates the entropy of what is loosely bound. They leave out the layer's own vibrations and the entropy of its arrangements.", "°C": [200, 300, 400], "forward": {"rev-vdW-DF2_zero_point_change_to_the_top_eV": -0.18, "rev-vdW-DF2_prefactor_over_the_top_at_300_°C_per_s": "6.8e+12", "log10_rate_constant_per_s": {"rev-vdW-DF2": [11.9, 12.1, 12.3], "r²SCAN+rVV10": [11.6, 11.9, 12.1], "optB88-vdW": [11.6, 11.8, 12.0], "RPBE": [10.5, 11.0, 11.3], "range": [1.4, 1.1, 1.0], "range_without_RPBE": [0.3, 0.3, 0.3]}}, "backward": {"rev-vdW-DF2_zero_point_change_to_the_top_eV": -0.06, "rev-vdW-DF2_prefactor_over_the_top_at_300_°C_per_s": "6.1e+13", "log10_rate_constant_per_s": {"rev-vdW-DF2": [-5.4, -1.9, 0.5], "r²SCAN+rVV10": [-7.1, -3.3, -0.7], "optB88-vdW": [-5.8, -2.3, 0.1], "RPBE": [-3.8, -0.7, 1.5], "range": [3.3, 2.6, 2.2], "range_without_RPBE": [1.7, 1.4, 1.2]}}, "from_the_gas": {"about": "Of an ideal gas that is trapped at every collision, and then either leaves or takes this step, on 15 sites a nm². It assumes a free way to where the path begins, which may be a ready hole in the layer, so the real chance may be orders of magnitude lower.", "collisions_per_site_and_s_at_10_Pa": [14000.0, 13000.0, 12000.0], "log10_chance_per_collision_if_the_way_in_is_free": {"rev-vdW-DF2": [0.0, 0.0, -0.1], "r²SCAN+rVV10": [0.0, 0.0, 0.0], "optB88-vdW": [0.0, 0.0, -0.1], "RPBE": [-6.7, -6.0, -5.5], "range": [6.7, 6.0, 5.5], "range_without_RPBE": [0.0, 0.0, 0.1]}}}, "in_rev-vdW-DF2": {"apart": {"CH3OH*": "O to 1 Mo", "CH3O*": "O to 3 Mo", "H*": "H to 3 Mo"}, "along_the_path": {"before": {"eV_against_the_top_on_the_structures_mesh": -0.17, "parting_O5–H6_Å": 0.99, "bonded": "O to 1 Mo"}, "top": {"eV_against_the_top_on_the_structures_mesh": 0.0, "parting_O5–H6_Å": 1.16, "bonded": "O to 2 Mo"}, "after": {"eV_against_the_top_on_the_structures_mesh": -1.66, "parting_O5–H6_Å": 2.5, "bonded": "O to 2 Mo; H to 3 Mo"}}, "at_the_top": {"bonds_to_the_slab_Å": {"O5–Mo(s)": [2.27, 2.45]}, "own_bonds_Å": {"C1–H2": 1.1, "C1–H3": 1.1, "C1–H4": 1.1, "C1–O5": 1.44, "O5–H6": 1.16}, "bader_charge_e": -0.36, "bader_charges_e": {"C1": 0.45, "H2": 0.02, "H3": 0.02, "H4": 0.02, "O5": -1.11, "H6": 0.24}, "work_function_eV": {"the_layer_alone": 3.64, "with_it": 3.31}, "wavenumbers_cm-1": "805i 76 92 110 158 234 322 705 937 1096 1110 1351 1408 1421 1443 2924 2999 3005", "to_the_nearest_spectators_Å": ["H2–H(l) 2.23", "H6–H(l) 2.69", "C1–H(l) 2.79"], "structure_Å": "C1 0.00 0.00 3.16; H2 0.97 0.50 3.29; H3 -0.78 0.55 3.71; H4 0.07 -1.03 3.54; O5 -0.34 -0.03 1.76; H6 -1.42 0.27 1.46; Mo(s) 0.51 -1.05 -0.07; Mo(s) -0.48 1.55 -0.11; H(l) 2.65 1.29 2.04; H(l) -2.57 -2.02 2.27; H(l) -0.05 2.67 2.36"}}, "doubts": ["The barrier to getting through the layer from the gas has no estimate here, and may be what limits this step."], "run_times": ["a search for a fragment's layers with the learned potential PET-MAD (128 atoms): 2,305 s on 16 vCPUs (AMD EPYC).", "anneals by molecular dynamics, and relaxations with a learned potential, and not DFT (88 atoms): 115 s on one shared H100.", "relaxations with a learned potential, and not DFT (88 atoms): 1 s on one shared H100.", "rev-vdW-DF2 relaxation of a slab in our DFT code, 4 runs (88 atoms): 65 to 91 s each on 16 vCPUs (AMD EPYC).", "rev-vdW-DF2 single point on a slab in our DFT code, with a search for lower electronic states, 3 runs (88 to 94 atoms): 36 to 348 s each on 16 vCPUs (AMD EPYC).", "a search for a fragment's poses with the learned potential PET-MAD (70 atoms): 112 s on 16 vCPUs (AMD EPYC).", "a search for a step's saddles with the learned potential PET-MAD, 2 runs (70 to 94 atoms): 804 to 1,624 s each on 16 vCPUs (AMD EPYC).", "a search for a fragment's poses among spectators with the learned potential PET-MAD (94 atoms): 507 s on 16 vCPUs (AMD EPYC).", "rev-vdW-DF2 search for a saddle and its ends in our DFT code, with the learned potential PET-MAD choosing the steps (94 atoms): 1,324 s on 16 vCPUs (AMD EPYC).", "r²SCAN+rVV10 single point on a slab in our DFT code, with a search for lower electronic states, 2 runs (88 to 94 atoms): 230 to 238 s each on 16 vCPUs (AMD EPYC).", "optB88-vdW single point on a slab in our DFT code, with a search for lower electronic states, 2 runs (88 to 94 atoms): 41 to 114 s each on 16 vCPUs (AMD EPYC, Intel Xeon).", "RPBE single point on a slab in our DFT code, with a search for lower electronic states, 2 runs (88 to 94 atoms): 42 to 59 s each on 16 vCPUs (AMD EPYC).", "rev-vdW-DF2 force constants of an adsorbate by finite differences in our DFT code (94 atoms): 899 s on 16 vCPUs (AMD EPYC)."]}